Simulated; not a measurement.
{"step": "Al(CH2CHCH2)(N(CH3)2)* → Al(N(CH3)2)* + CH2CHCH2*", "face": "Ni₂Al₃(10-11)", "about": "Part of a network of reactions for the thermal atomic layer deposition of Ni2Al3 on itself. The slab was cut from the crystal at rev-vdW-DF2's lattice (a = 4.023, c = 4.895 Å), and is 8.5 Å thick, with its lowest 56% of atoms held and Al outermost. In rev-vdW-DF2 it had the lowest surface energy of 27 endings of 9 low-index faces that aren't polar, each in its smallest cell, at chemical potentials midway between those of the film's equilibria with its two neighbouring solids. In rev-vdW-DF2's tests of this slab with Cl, CO and an adatom, a finer k-mesh than the energies' moved an energy of adsorption by up to 0.01 eV (0.9%), a wider cell (where the site was the same) by 0.01 eV (0.9%), and more held layers by 0.04 eV (2.9%), where the percentages are of those energies' mean size.", "method": "Plane-wave PAW DFT in our DFT code. rev-vdW-DF2 made the structures and vibrations, from starts that learned potentials proposed, and r²SCAN+rVV10, optB88-vdW and RPBE are single points on those structures. optB88-vdW is close kin to rev-vdW-DF2, so their agreement shows little, and RPBE has no dispersion, so it binds large fragments too weakly. A star marks what is adsorbed. Each fragment is alone in its cell on a clean face, where a film that grows is crowded and rough. Energies are electronic, with no zero-point energy unless they say so. The slab is Al60Ni30, with its lowest 50 atoms held, in a cell of 1.21 nm² by 25 Å, with a dipole correction. Its k-mesh is 2×2 shifted for structures and 3×3 for energies, which are extrapolated from a Gaussian smearing of 0.2 eV. Each energy had a search for lower electronic states. rev-vdW-DF2's also tested for a magnet, and the other methods have spin only where it found one. Wavenumbers are with the slab held still, so by the reduced mass the stretch of a bond to one of its atoms is too low, by up to about half where that atom is much the lighter. Reactants and products are each at their lowest found, and apart, from runs that aren't among those timed here. Atoms count as bonded within 1.22 times the sum of their covalent radii plus 0.1 Å, and hollows of different stacking aren't told apart.", "search": "The learned potential PET-MAD began 32 scans, and refined the lowest, which it also tried at 24 other places. Another learned potential climbed from 32 copies of the lowest tops. DFT tried 3 of the lowest paths, and a lower one may exist. Moves between sites and conformers are taken to be faster than the step. One calculator jumped between all these structures, which is the likely cause of any warning on its trajectory's energy.", "known_errors": ["Against 15 barriers of small molecules on Ru, Rh, Ir and NiAl, derived from measurements (three are those of functionals that match molecular beams, one of them RPBE), the mean absolute error was 0.41 eV (46% of the mean size) in rev-vdW-DF2, 0.50 (55%) in r²SCAN+rVV10, 0.35 (39%) in optB88-vdW and 0.16 (18%) in RPBE. On average rev-vdW-DF2 put the 7 from the gas 0.56 eV (77%) too low, the 5 splittings on the surface 0.29 eV (31%) too low and the 3 recombinations 0.28 eV (22%) too high. In rev-vdW-DF2, 29 differences between them of over 0.2 eV (0.87 on average) were 58% off, and 86% had the right sign. So rev-vdW-DF2 missed our pass mark (0.2 eV and 25%, with differences under 50% off and 85% right in sign). RPBE met it. Trends between faces are barely tested. No measured case had a halogen, a precursor or a large ligand, or was on Mo or a silicide.", "In all 26 whole reactions that were checked against tabulated enthalpies (of metal halides, carbonyls and RuO₄), all four methods put the way from the gaseous precursor to the film too far uphill, by a mean 1.6 to 1.9 eV a molecule (47% to 57% of the mean size). Their spread doesn't show this error, and how it's shared among the steps is unknown.", "A random 162 steps were searched again on PET-MAD alone, about three times as hard and from another seed. In rev-vdW-DF2 its top was over 0.1 eV lower (about 14% of a typical barrier) in 24, and that much higher in 11. Only 10 of the lower ones were converged saddles that lead to the products, and those were at most 0.5 eV lower.", "As a test of the program alone, VASP made r²SCAN+rVV10 single points on the same structures for 1099 steps of smaller fragments without spin. Its barriers differed from our DFT code's by a mean 0.004 eV (0.6% of their mean size), and by at most 0.03."], "outcome": "The top is a saddle that was converged on DFT's forces, with a negative curvature along its mode. DFT relaxations from its two sides gave the structures before and after it. Those could stop at 0.05 eV/Å, so either may be a shelf and no true minimum.", "top_above_the_reactants_eV": {"rev-vdW-DF2": 1.02, "r²SCAN+rVV10": 1.17, "optB88-vdW": 1.02, "RPBE": 0.91, "range": "0.26 eV, 25% of their mean size (0.15 eV without RPBE)"}, "reaction_energy_eV": {"rev-vdW-DF2": 0.08, "r²SCAN+rVV10": 0.15, "optB88-vdW": 0.07, "RPBE": 0.1, "range": "0.08 eV, of values near zero (0.08 eV without RPBE)", "signs": "agree"}, "rates": {"about": "By transition-state theory, at kT/h over the highest in free energy of the top and the two sides, with no tunnelling, diffusion or count of equivalent paths. Where two fragments meet, a constant is per site, and is to be multiplied by both coverages. The adsorbate's atoms vibrate harmonically on a rigid slab, with imaginary modes and those under 50 cm⁻¹ raised to that, which understates the entropy of what is loosely bound.", "°C": [200, 300, 400], "forward": {"rev-vdW-DF2_zero_point_change_to_the_top_eV": 0.01, "rev-vdW-DF2_prefactor_over_the_top_at_300_°C_per_s": "3.3e+13", "log10_rate_constant_per_s": {"rev-vdW-DF2": [2.5, 4.4, 5.8], "r²SCAN+rVV10": [0.9, 3.1, 4.7], "optB88-vdW": [2.5, 4.5, 5.9], "RPBE": [3.7, 5.5, 6.7], "range": [2.8, 2.4, 2.0], "range_without_RPBE": [1.6, 1.4, 1.2]}}, "backward": {"rev-vdW-DF2_zero_point_change_to_the_top_eV": 0.02, "rev-vdW-DF2_prefactor_over_the_top_at_300_°C_per_s": "3.6e+13", "log10_rate_constant_per_s": {"rev-vdW-DF2": [3.3, 5.1, 6.4], "r²SCAN+rVV10": [2.4, 4.4, 5.8], "optB88-vdW": [3.2, 5.0, 6.3], "RPBE": [4.7, 6.3, 7.4], "range": [2.3, 1.9, 1.6], "range_without_RPBE": [0.9, 0.7, 0.6]}}}, "in_rev-vdW-DF2": {"apart": {"Al(CH2CHCH2)(N(CH3)2)*": "Al to 4 Al; C to 1 Al (×2); N to 1 Al", "Al(N(CH3)2)*": "Al to 4 Al; N to 1 Al", "CH2CHCH2*": "C to 1 Al (×3)"}, "along_the_path": {"before": {"eV_against_the_top_on_the_structures_mesh": -0.21, "parting_Al1–C7_Å": 2.12, "bonded": "Al to 3 Al; C to 1 Al; N to 1 Al"}, "top": {"eV_against_the_top_on_the_structures_mesh": 0.0, "parting_Al1–C7_Å": 2.98, "bonded": "Al to 4 Al; C to 1 Al; N to 1 Al"}, "after": {"eV_against_the_top_on_the_structures_mesh": -0.01, "parting_Al1–C7_Å": 3.54, "bonded": "Al to 4 Al; C to 1 Al; N to 1 Al"}}, "at_the_top": {"bonds_to_the_slab_Å": {"Al1–Al(s)": [2.62, 2.7, 2.74, 2.77], "C2–Al(s)": [2.08], "N14–Al(s)": [2.06]}, "own_bonds_Å": {"C2–C5": 1.47, "C5–C7": 1.36, "Al1–N14": 1.99, "C10–N14": 1.48, "N14–C15": 1.48}, "bader_charge_e": -1.14, "bader_charges_e": {"Al1": 0.54, "C2": -0.56, "C5": -0.02, "C7": -0.15, "C10": 0.29, "N14": -1.5, "C15": 0.28}, "work_function_eV": {"clean": 3.87, "with_it": 3.58}, "largest_move_of_a_slab_atom_Å": 0.44, "wavenumbers_cm-1": "16i 60 98 108 110 125 137 181 189 204 231 238 270 287 335 340 416 440 495 634 679 784 884 925 963 975 1006 1010 1071 1092 1127 1178 1197 1272 1364 1374 1400 1408 1415 1432 1434 1448 1559 2881 2886 2909 2937 2941 2963 2999 3002 3006 3031 3114", "structure_Å": "Al1 0.00 0.00 1.87; C2 0.59 4.46 2.38; H3 1.66 4.41 2.62; H4 0.22 5.48 2.60; C5 -0.19 3.45 3.09; H6 -1.28 3.59 3.07; C7 0.28 2.33 3.70; H8 -0.40 1.68 4.26; H9 1.35 2.17 3.82; C10 2.76 -0.20 2.94; H11 2.87 0.81 2.52; H12 3.73 -0.72 2.87; H13 2.49 -0.12 4.01; N14 1.72 -0.95 2.20; C15 1.59 -2.28 2.84; H16 1.39 -2.18 3.92; H17 2.54 -2.85 2.72; H18 0.78 -2.85 2.38; Al(s) 1.00 1.67 -0.06; Al(s) -0.99 -1.86 0.18; Al(s) -1.61 1.02 0.07; Al(s) 1.94 -0.99 0.16; Al(s) 0.41 4.35 0.31"}}, "run_times": ["a search for a fragment's poses with the learned potential PET-MAD (108 atoms): 1,405 s on 16 vCPUs (AMD EPYC).", "a search for a step's saddles with the learned potential PET-MAD (108 atoms): 2,074 s on 16 vCPUs (AMD EPYC).", "rev-vdW-DF2 search for a saddle and its ends in our DFT code, with the learned potential PET-MAD choosing the steps, 2 runs (108 atoms): 159 to 656 s each on 16 vCPUs (AMD EPYC).", "rev-vdW-DF2 relaxation of a slab in our DFT code (90 atoms): 31 s on 16 vCPUs (AMD EPYC).", "rev-vdW-DF2 single point on a slab in our DFT code, with a search for lower electronic states, 3 runs (90 to 108 atoms): 43 to 650 s each on 16 vCPUs (Intel Xeon).", "r²SCAN+rVV10 single point on a slab in our DFT code, with a search for lower electronic states, 2 runs (90 to 108 atoms): 135 to 285 s each on 16 vCPUs (AMD EPYC).", "optB88-vdW single point on a slab in our DFT code, with a search for lower electronic states, 2 runs (90 to 108 atoms): 32 to 60 s each on 16 vCPUs (AMD EPYC).", "RPBE single point on a slab in our DFT code, with a search for lower electronic states, 2 runs (90 to 108 atoms): 42 to 130 s each on 16 vCPUs (AMD EPYC, Intel Xeon).", "searches for saddles and their ends with a learned potential, and not DFT (108 atoms): 25 s on one shared H100.", "rev-vdW-DF2 force constants of an adsorbate by finite differences in our DFT code, 3 runs (108 atoms): 446 to 797 s each on 16 vCPUs (AMD EPYC, Intel Xeon)."]}